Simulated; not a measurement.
{"material": "amorphous SiO₂/largely crystalline HfO₂ with an oxide layer of 75% Po and 25% La", "family": "dipole layers between amorphous silica and largely crystalline hafnia", "design": {"dopant": "La", "codopant": "Po", "share": 75}, "added_cations_1e14_per_cm2": {"La": 1.81, "Po": 5.44}, "method": "Learned potentials made this structure. NEP89 quenched the two films, and PET-MAD relaxed them, and then, with every mass set to 25 u, melted the middle of the stack at 5000 K, held it at 3200 K for 4.5 ps, cooled it to 1400 K in 9 ps and then to 100 K, and relaxed it. r²SCAN at 500 eV (PAW, Γ point, dipole correction) then relaxed it for up to 12 steps, towards 0.12 eV/Å. Atoms tagged 0 stayed where the potentials put them, and those tagged 2 moved as one body. The undoped stacks' and crystalline oxides' values were calculated beforehand in the DFT code, with the same PAW files. A threshold shift is the vacuum step of a blank, which is the same stack with a layer of HfO₂, less this stack's.", "check_against_measurements": "This method missed its check: for six elements, differences between mean shifts were 0.32 V off, where 0.25 was allowed and predicting no change gives 0.44. That supports a large change's direction, and not its size. The other quantities are unchecked. No measured shift was compared for Po.", "limits": "There is no silicon channel, gate metal or fixed charge, and the layer was put at the interface by hand. The potentials have no explicit long-range electrostatics. PET-MAD's energies favour large dipoles more than r²SCAN's do, so it probably exaggerates differences between layers. The slab's free faces can set its gap. The melt's height is fixed by an assumed volume for each oxide, which the added thickness mostly repeats.", "note": "This is one small glass. Its step scatters from glass to glass by 0.6 to 1.2 V, depending on the layer, so only the mean of many is a prediction. A state's shares are as the DFT code divides it among the atoms, and another division would give other shares.", "zero_of_the_shifts": "The blank only adds HfO₂ to HfO₂, which should shift nothing, yet its vacuum step lies 0.26 ± 0.05 V from that of the stack with no layer, for an unknown cause. So the zero of these shifts is unsure by about that much, and those from the blank were mostly more negative than the measured ones.", "threshold_shift_of_all_cells_V": {"mean": -0.697, "standard_error": 0.066, "cells": 127, "mean_from_the_stack_with_no_layer": -0.438}, "r2SCAN": {"vacuum_step_hafnia_less_silica_eV": -1.342, "slab_gap_eV": 3.278, "highest_filled_state_shares": {"Si": 0.0, "O": 0.95, "Hf": 0.05, "La": 0.0, "Po": 0.0}, "lowest_empty_state_shares": {"Si": 0.02, "O": 0.49, "Hf": 0.01, "La": 0.01, "Po": 0.46}, "threshold_shift_V": -0.351, "largest_force_left_eV_per_angstrom": 0.074, "dopants": {"La": {"effective_coordination_number": 6.28, "oxygen_bond_angstrom": 2.494, "share_of_its_oxygens_on_Si": 0.54, "share_of_its_oxygens_on_Hf": 0.46}, "Po": {"effective_coordination_number": 4.12, "oxygen_bond_angstrom": 2.111, "share_of_its_oxygens_on_Si": 0.48, "share_of_its_oxygens_on_Hf": 0.35}}, "Si_O_Si_bridges": 39, "oxygens_on_one_Si": 18, "O_O_bonds": 0}, "structure_from_the_learned_potentials": {"cell_angstrom": [10.5, 10.5, 30.0], "elements": "Si O O O O O Si O O O O O Si Si O Si O O O Si O O O Si O Si Si Si O O Si Si O Si Si Si O O O Si Si O Si O O Si O O O O O Si O Si O O O O Si O Si O Si O O O O O O O O O O O O O O O Hf Hf O O O O O Hf Hf Hf Hf O O O O O O O Hf O Hf Hf O Hf O Hf Hf O O O O O Hf O O O O O O Hf O O O Hf O O Hf Hf O Hf O O Hf O Hf Hf O Hf O O O O O O Hf Hf O La Po O O La O Po O O O O O O Po O O Po O Po O O Po", "tags": "11011111001111111000010010000111011000100000100000101010101000101110011111122212122121211121221121222221222111211212211212111112221221221112221111111111111111111111111", "positions_angstrom": [[0.636, 2.696, 11.508], [10.268, 6.868, 13.018], [5.498, 1.942, 7.915], [5.354, 8.592, 12.046], [3.769, 4.118, 11.168], [3.847, 8.009, 9.85], [2.631, 7.009, 9.507], [1.462, 0.064, 15.238], [8.62, 5.064, 6.816], [3.021, 6.167, 8.122], [1.087, 4.184, 11.097], [5.214, 4.253, 13.427], [5.282, 7.912, 10.611], [5.072, 3.568, 11.952], [0.225, 7.011, 15.881], [8.705, 6.624, 13.165], [5.791, 6.373, 10.764], [2.45, 4.68, 5.913], [6.457, 4.384, 8.144], [3.416, 8.642, 6.377], [3.221, 0.674, 7.555], [8.019, 5.67, 9.5], [1.993, 8.897, 7.172], [6.089, 3.212, 7.093], [8.266, 6.085, 14.678], [8.752, 9.887, 7.438], [2.376, 6.126, 6.607], [6.188, 8.374, 7.928], [5.011, 3.895, 6.09], [3.755, 1.371, 9.949], [2.428, 4.906, 11.674], [3.397, 1.237, 11.509], [9.232, 0.253, 6.138], [7.09, 5.395, 10.827], [7.54, 8.96, 14.276], [0.744, 7.982, 7.699], [3.233, 3.182, 7.908], [9.786, 8.64, 7.61], [1.168, 7.674, 9.226], [7.53, 5.58, 7.932], [8.826, 3.444, 6.717], [0.48, 1.343, 7.756], [0.002, 1.269, 6.196], [3.533, 9.895, 5.346], [2.485, 5.097, 13.276], [3.462, 3.5, 6.309], [7.404, 2.807, 6.245], [4.726, 8.61, 7.31], [8.807, 0.345, 8.757], [3.287, 2.171, 5.402], [6.882, 2.728, 17.371], [3.953, 1.818, 8.457], [9.966, 10.416, 13.176], [2.821, 0.724, 5.949], [2.021, 1.962, 11.869], [9.991, 2.781, 5.789], [10.232, 2.721, 12.831], [9.069, 2.975, 8.259], [1.05, 5.714, 16.383], [6.768, 6.92, 7.509], [9.789, 1.638, 8.816], [0.836, 6.633, 6.769], [2.568, 0.053, 16.407], [7.237, 9.408, 7.264], [3.188, 10.248, 12.065], [10.33, 1.914, 10.312], [2.428, 6.304, 10.922], [3.229, 7.18, 5.696], [1.272, 0.677, 5.435], [8.047, 5.606, 12.093], [6.42, 3.891, 11.093], [6.262, 8.622, 9.519], [1.571, 0.313, 19.848], [9.023, 7.156, 18.686], [3.718, 8.647, 21.044], [10.146, 5.328, 24.605], [2.089, 5.334, 24.644], [7.657, 3.586, 22.836], [5.128, 1.447, 17.361], [0.941, 0.078, 24.224], [9.074, 8.753, 21.082], [10.183, 3.577, 22.647], [2.09, 8.827, 24.644], [3.316, 8.415, 14.365], [4.89, 5.34, 24.586], [10.232, 10.329, 20.502], [3.521, 8.832, 23.109], [8.092, 1.739, 18.76], [5.176, 3.344, 20.488], [6.889, 7.373, 20.148], [4.892, 1.839, 24.587], [9.724, 1.847, 17.427], [10.183, 7.08, 22.648], [4.932, 7.084, 22.627], [2.658, 5.854, 16.089], [3.585, 2.148, 20.983], [8.774, 5.335, 23.132], [8.685, 2.118, 14.877], [8.773, 1.835, 23.131], [0.941, 7.08, 24.226], [7.659, 7.087, 22.836], [6.182, 0.088, 24.219], [4.89, 8.837, 24.583], [8.727, 7.046, 16.395], [0.942, 3.579, 24.226], [2.403, 0.08, 22.826], [4.931, 3.583, 22.631], [0.965, 8.512, 19.979], [6.642, 0.31, 18.017], [3.766, 5.32, 20.993], [6.183, 3.586, 24.219], [8.907, 5.432, 20.963], [3.291, 7.032, 18.955], [7.33, 5.337, 24.649], [6.672, 2.196, 20.161], [2.405, 3.583, 22.829], [10.146, 8.836, 24.603], [2.646, 1.851, 19.215], [2.466, 9.155, 17.269], [2.092, 1.829, 24.644], [3.965, 0.363, 18.767], [6.183, 7.087, 24.216], [5.183, 5.31, 15.854], [8.82, 10.291, 19.079], [4.914, 7.077, 20.44], [7.142, 8.916, 18.794], [7.735, 5.335, 17.141], [3.522, 1.832, 23.112], [7.333, 1.839, 24.654], [7.655, 0.089, 22.837], [7.716, 5.552, 19.176], [7.33, 8.838, 24.65], [3.521, 5.334, 23.111], [2.904, 9.193, 19.296], [2.402, 7.082, 22.824], [8.773, 8.838, 23.13], [1.145, 3.182, 19.408], [0.494, 4.298, 15.813], [5.852, 5.122, 19.659], [4.93, 0.085, 22.63], [10.15, 1.829, 24.6], [10.181, 0.076, 22.645], [10.164, 7.151, 20.443], [10.127, 3.711, 20.535], [4.322, 2.958, 18.6], [0.838, 8.634, 13.909], [0.144, 2.178, 15.717], [0.958, 5.494, 20.585], [6.045, 8.472, 14.781], [4.539, 7.728, 16.493], [4.185, 0.097, 16.04], [8.605, 1.302, 12.95], [2.278, 1.522, 17.137], [8.742, 8.776, 15.355], [7.001, 7.905, 17.17], [0.823, 5.772, 18.006], [8.714, 3.759, 19.142], [5.092, 8.56, 18.847], [3.637, 4.246, 14.872], [4.716, 1.972, 12.205], [5.124, 2.662, 15.627], [2.429, 5.176, 19.191], [9.427, 1.77, 20.766], [4.628, 9.733, 13.584], [7.956, 8.076, 12.982], [7.198, 10.497, 13.887], [6.873, 3.962, 15.704]]}, "structure_after_r2SCAN": {"cell_angstrom": [10.5, 10.5, 30.0], "elements": "Si O O O O O Si O O O O O Si Si O Si O O O Si O O O Si O Si Si Si O O Si Si O Si Si Si O O O Si Si O Si O O Si O O O O O Si O Si O O O O Si O Si O Si O O O O O O O O O O O O O O O Hf Hf O O O O O Hf Hf Hf Hf O O O O O O O Hf O Hf Hf O Hf O Hf Hf O O O O O Hf O O O O O O Hf O O O Hf O O Hf Hf O Hf O O Hf O Hf Hf O Hf O O O O O O Hf Hf O La Po O O La O Po O O O O O O Po O O Po O Po O O Po", "tags": "11011111001111111000010010000111011000100000100000101010101000101110011111122212122121211121221121222221222111211212211212111112221221221112221111111111111111111111111", "positions_angstrom": [[0.654, 2.624, 11.523], [10.308, 6.656, 13.004], [5.498, 1.942, 7.915], [5.387, 8.51, 12.046], [3.787, 4.07, 11.143], [3.874, 7.924, 9.888], [2.629, 6.973, 9.518], [1.456, -0.161, 15.29], [8.62, 5.064, 6.816], [3.021, 6.167, 8.122], [1.106, 4.109, 11.115], [5.284, 4.166, 13.387], [5.324, 7.826, 10.615], [5.096, 3.505, 11.904], [0.294, 6.739, 15.865], [8.749, 6.375, 13.138], [5.858, 6.298, 10.791], [2.45, 4.68, 5.913], [6.457, 4.384, 8.144], [3.416, 8.642, 6.377], [3.221, 0.674, 7.555], [8.049, 5.638, 9.488], [1.993, 8.897, 7.172], [6.089, 3.212, 7.093], [8.325, 5.837, 14.655], [8.752, 9.887, 7.438], [2.376, 6.126, 6.607], [6.188, 8.374, 7.928], [5.011, 3.895, 6.09], [3.764, 1.336, 9.944], [2.444, 4.843, 11.673], [3.426, 1.168, 11.508], [9.232, 0.253, 6.138], [7.129, 5.282, 10.798], [7.569, 8.731, 14.18], [0.744, 7.982, 7.699], [3.233, 3.182, 7.908], [9.786, 8.64, 7.61], [1.182, 7.674, 9.23], [7.53, 5.58, 7.932], [8.826, 3.444, 6.717], [0.48, 1.343, 7.756], [0.002, 1.269, 6.196], [3.533, 9.895, 5.346], [2.55, 4.99, 13.278], [3.462, 3.5, 6.309], [7.404, 2.807, 6.245], [4.726, 8.61, 7.31], [8.807, 0.345, 8.757], [3.287, 2.171, 5.402], [6.954, 2.531, 17.356], [3.953, 1.818, 8.457], [10.07, 10.264, 13.091], [2.821, 0.724, 5.949], [2.043, 1.884, 11.875], [9.991, 2.781, 5.789], [10.251, 2.607, 12.843], [9.069, 2.975, 8.259], [1.174, 5.481, 16.375], [6.768, 6.92, 7.509], [9.789, 1.638, 8.816], [0.836, 6.633, 6.769], [2.604, -0.167, 16.433], [7.237, 9.408, 7.264], [3.253, 10.187, 12.083], [10.327, 1.874, 10.32], [2.404, 6.246, 10.924], [3.229, 7.18, 5.696], [1.272, 0.677, 5.435], [8.12, 5.343, 12.062], [6.422, 3.786, 11.006], [6.273, 8.577, 9.526], [1.69, 0.043, 19.917], [9.152, 6.857, 18.66], [3.851, 8.387, 21.037], [10.31, 5.057, 24.609], [2.253, 5.063, 24.648], [7.821, 3.315, 22.84], [5.192, 1.262, 17.342], [1.105, -0.193, 24.229], [9.209, 8.49, 21.081], [10.348, 3.306, 22.652], [2.254, 8.556, 24.649], [3.352, 8.278, 14.335], [5.055, 5.069, 24.59], [10.324, 10.08, 20.51], [3.686, 8.561, 23.114], [8.174, 1.512, 18.736], [5.278, 3.125, 20.499], [6.997, 7.138, 20.111], [5.056, 1.568, 24.592], [9.803, 1.57, 17.416], [10.347, 6.809, 22.652], [5.096, 6.813, 22.632], [2.779, 5.69, 16.066], [3.722, 1.881, 20.989], [8.938, 5.064, 23.136], [8.752, 1.857, 14.871], [8.938, 1.564, 23.136], [1.106, 6.809, 24.231], [7.823, 6.816, 22.841], [6.346, -0.183, 24.224], [5.055, 8.566, 24.588], [8.802, 6.829, 16.36], [1.107, 3.308, 24.231], [2.567, -0.191, 22.831], [5.095, 3.312, 22.636], [1.065, 8.244, 19.916], [6.704, 0.114, 17.997], [3.907, 5.042, 20.983], [6.348, 3.316, 24.224], [9.02, 5.169, 20.953], [3.394, 6.776, 18.971], [7.495, 5.066, 24.653], [6.789, 2.006, 20.157], [2.57, 3.312, 22.834], [10.31, 8.565, 24.608], [2.741, 1.577, 19.266], [2.551, 8.918, 17.263], [2.257, 1.558, 24.648], [4.034, 0.124, 18.708], [6.348, 6.816, 24.221], [5.281, 5.143, 15.833], [8.873, 10.061, 19.108], [5.038, 6.812, 20.442], [7.194, 8.716, 18.783], [7.808, 5.112, 17.109], [3.687, 1.561, 23.117], [7.498, 1.568, 24.658], [7.819, -0.182, 22.842], [7.846, 5.298, 19.165], [7.495, 8.568, 24.654], [3.686, 5.064, 23.116], [3.005, 8.92, 19.304], [2.567, 6.812, 22.829], [8.937, 8.567, 23.135], [1.285, 2.945, 19.431], [0.757, 4.008, 15.819], [5.974, 4.882, 19.633], [5.094, -0.186, 22.635], [10.315, 1.558, 24.605], [10.346, -0.195, 22.649], [10.281, 6.895, 20.436], [10.243, 3.452, 20.532], [4.381, 2.74, 18.608], [0.858, 8.44, 13.853], [0.241, 1.904, 15.733], [1.08, 5.243, 20.592], [6.083, 8.308, 14.748], [4.613, 7.52, 16.467], [4.202, -0.058, 16.006], [8.698, 1.134, 12.937], [2.275, 1.292, 17.165], [8.8, 8.523, 15.235], [7.121, 7.736, 17.145], [0.964, 5.524, 17.991], [8.864, 3.513, 19.098], [5.172, 8.326, 18.819], [3.729, 4.113, 14.827], [4.734, 1.917, 12.203], [5.163, 2.502, 15.63], [2.53, 4.927, 19.19], [9.55, 1.521, 20.779], [4.662, 9.599, 13.583], [7.949, 7.792, 12.915], [7.272, 10.261, 13.734], [6.93, 3.769, 15.702]]}, "run_times": ["melt and quench of 2 cells with the learned potential PET-MAD, 64 runs (167 atoms): 2,121 to 5,614 s each on 4 vCPUs (AMD EPYC, Intel Xeon).", "r²SCAN relaxation, 128 runs (167 atoms): 525 to 2,650 s each on 16 vCPUs (AMD EPYC, Intel Xeon).", "HSE06 single point, 4 runs (167 atoms): 605 to 1,013 s each on 16 vCPUs (AMD EPYC)."]}